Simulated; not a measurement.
{"material": "amorphous Ge₄₈Te₅₂", "nominal_atomic_percent": {"Ge": 48.0, "Te": 52.0}, "how_its_cells_were_made": "A learned potential (a NEP) cooled 6 melts of about 100 atoms (starting temperature 1200 K) at 0.7 to 2.1 K/ps, under 0.3 GPa, and another, PET-MAD, annealed them. VASP, in r²SCAN+rVV10 without spin, then relaxed each glass's atoms and volume at 0 K. The melts were cooled under a load, which was chosen to bring six trial glasses near their measured densities. So fast a quench leaves more disorder than a real glass has, and the composition may really crystallise or unmix.", "cell": "Number 2 of 6. One cell's values scatter about the glass's.", "atoms_in_the_cell": {"Ge": 48, "Te": 52}, "structure": {"method": "A learned potential's quench, last relaxed in r²SCAN+rVV10 by our DFT code.", "cubic_cell_side_angstrom": 14.424, "positions_angstrom": {"Ge": [[0.83, 2.7, 0.56], [7.32, 13.41, 9.35], [7.2, 7.25, 12.0], [7.41, 7.12, 9.52], [11.77, 5.06, 10.92], [12.74, 2.28, 8.56], [13.46, 13.08, 12.92], [10.91, 2.32, 13.82], [6.91, 4.18, 2.0], [5.18, 7.56, 13.6], [10.99, 11.57, 8.88], [13.28, 6.86, 7.92], [1.35, 5.95, 12.6], [0.64, 3.49, 12.65], [5.22, 7.03, 6.56], [3.05, 3.05, 1.65], [9.56, 7.86, 8.3], [11.09, 13.94, 6.01], [6.58, 0.73, 14.21], [11.12, 1.64, 4.66], [5.3, 0.6, 6.38], [4.0, 12.41, 9.5], [5.82, 0.56, 3.83], [8.79, 12.68, 2.48], [9.18, 5.06, 7.14], [5.41, 11.61, 0.8], [3.51, 3.46, 9.78], [10.22, 8.19, 5.92], [13.63, 13.19, 6.19], [12.82, 0.79, 2.57], [8.01, 3.31, 10.93], [3.37, 5.03, 3.07], [11.43, 4.55, 0.52], [0.94, 8.16, 7.09], [3.71, 0.87, 2.61], [14.05, 10.53, 2.17], [11.08, 10.28, 4.61], [2.39, 13.87, 8.15], [1.34, 9.73, 13.38], [3.27, 8.07, 10.0], [3.58, 6.95, 1.41], [1.06, 7.81, 4.57], [7.0, 11.12, 11.76], [7.27, 9.21, 3.62], [5.79, 2.25, 10.09], [14.39, 11.25, 9.81], [9.43, 7.67, 0.71], [2.92, 8.64, 3.12]], "Te": [[5.62, 12.51, 7.3], [12.84, 12.41, 3.52], [8.86, 9.22, 12.33], [4.62, 9.96, 12.59], [12.78, 2.35, 11.92], [9.91, 10.1, 2.06], [14.1, 4.7, 9.29], [4.03, 13.95, 0.37], [14.37, 13.95, 9.02], [8.05, 7.02, 5.0], [0.46, 0.12, 0.66], [12.78, 10.72, 7.06], [4.99, 3.56, 0.01], [13.32, 3.61, 2.12], [6.8, 7.55, 1.48], [8.97, 3.15, 5.24], [2.25, 12.56, 5.79], [3.86, 5.8, 11.73], [10.05, 5.58, 2.44], [7.24, 1.46, 7.98], [4.67, 9.29, 4.93], [3.1, 1.89, 7.32], [1.07, 6.64, 0.7], [2.21, 10.99, 2.22], [1.49, 12.09, 11.94], [11.91, 6.11, 5.78], [2.15, 10.3, 8.21], [6.6, 4.96, 8.32], [13.27, 2.48, 5.97], [7.71, 12.53, 14.07], [9.04, 1.28, 12.27], [1.69, 0.36, 4.14], [5.33, 14.22, 11.18], [11.7, 7.88, 9.8], [7.79, 1.39, 2.28], [1.27, 5.21, 4.63], [8.43, 5.09, 12.82], [2.72, 6.37, 7.86], [0.53, 8.08, 11.27], [12.42, 6.32, 13.35], [11.52, 11.42, 11.39], [11.0, 0.08, 0.71], [6.15, 12.35, 3.42], [9.23, 12.22, 5.31], [5.47, 4.15, 4.35], [13.12, 10.48, 14.14], [8.73, 10.41, 8.39], [13.21, 8.31, 3.35], [5.72, 8.87, 8.55], [10.56, 14.14, 8.59], [10.07, 3.39, 9.08], [2.39, 1.87, 11.61]]}}, "density": {"method": "The volume that VASP's r²SCAN+rVV10 gave after the learned potential's quench.", "known_error": "It was about 4% under the measured density in 32 chalcogenide glasses and films.", "g_per_cm3": 5.6}, "thermal_conductivity": {"method": "Calculated by the harmonic theory of Allen and Feldman, in r²SCAN+rVV10 without spin, by our plane-wave PAW DFT code. That relaxed the cell's atoms again at its volume, to 0.003 eV/Å, and found its force constants by perturbation theory, at 300 eV and Γ. They were interpolated to 4×4×4 wavevectors. The long-ranged forces of the Born charges are left out in this cell, where the filled and empty levels at that k-point, which may be a defect's, lie within 0.5 eV, and the levels there are smeared by 0.05 eV. A mode's diffusivity sums its couplings to the others by the heat flux, and we gave that sum's delta function a Gaussian's standard deviation of 0.32 meV, which is four spacings of the lower half of the modes. The modes have Bose–Einstein statistics, and the structure is frozen at every temperature. Anharmonicity, the long free paths of sound waves, any electrons' heat and a film's interfaces are left out.", "known_error": "It usually reads low, and it failed its check on changes. For about 35 chalcogenide glasses and films at room temperature, it gave a median of about 0.75 of the measured value, and 0.6 to 1.15 for eight in ten. Most bulk selenides read about 0.7, as did Ge₂Sb₂Te₅, the best-measured film, while one laboratory's films and two Te-rich glasses mostly read high. It followed the changes among bulk Ge–Ga–Se glasses, but among like tellurides it did worse than assuming none. Other temperatures are unchecked, and many such glasses soften or crystallise below 600 K.", "at_300_k_w_per_m_k": 0.186, "along_x_y_and_z_at_300_k_w_per_m_k": [0.182, 0.186, 0.191], "by_temperature_w_per_m_k": {"100 K": 0.173, "150 K": 0.181, "200 K": 0.184, "250 K": 0.186, "300 K": 0.186, "400 K": 0.187, "500 K": 0.188, "600 K": 0.188}}, "notes_on_the_results": {"remarks": ["3 of the 6 melts showed Bragg peaks at first, and ended amorphous only when cooled again, faster."]}, "run_times": ["r²SCAN+rVV10 relaxation, perturbation theory and Allen–Feldman sums in our DFT code (100 atoms): 1,046 s on 16 vCPUs (AMD EPYC)."]}